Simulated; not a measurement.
{"formula": "YGaS3", "space_group": "Ama2", "property": "point defect", "of": {"defect": "S on Ga's site"}, "method": {"name": "HSE06 supercell at one k-point, with the atoms held where r²SCAN+rVV10 left them after a search in PBEsol, and corrected for its size", "program": "VASP 6.6.1, with our DFT code for the band gap and the permittivities, and pydefect 0.10.1 for the correction"}, "notes": ["Charges from +3 to −3 were calculated, in a supercell of 50 atoms whose images lie 10.0 Å apart. There, at one mean-value k-point, away from Γ, VASP relaxed 28 defect structures with PBEsol, and then, with r²SCAN+rVV10, the best at each charge that the defect held. A relaxation stops, often at its first step in the second functional, once it is predicted to gain under 4 meV more in the first or 8 meV in the second, and that gain is counted. One that runs out of steps may have up to 50 meV left. The size correction (after Kumagai and Oba) uses a static permittivity of 5.8 to 11.4 by axis.", "Only the nearest neighbours are listed, so longer bonds may be left out.", "The remaining notes are on the crystal's structure and ground state.", "The gap in r²SCAN+rVV10 is typically 20 to 30% too narrow, by our tests."], "caution": "Some of these results are doubtful; see the notes after them.", "values": {"host_band_gap_eV": 2.85, "stable_charges": [3, 1, 0, -1, -2, -3], "further_charges_may_be_stable": true, "transition_levels": [{"charges": "+3/+1", "above_valence_band_eV": 0.76, "below_conduction_band_eV": 2.09}, {"charges": "+1/0", "above_valence_band_eV": 0.94, "below_conduction_band_eV": 1.91}, {"charges": "0/-1", "above_valence_band_eV": 1.03, "below_conduction_band_eV": 1.82}, {"charges": "-1/-2", "above_valence_band_eV": 2.53, "below_conduction_band_eV": 0.32}, {"charges": "-2/-3", "above_valence_band_eV": 2.81, "below_conduction_band_eV": 0.03}]}, "structure": {"cell": {"a": 3.861, "b": 20.722, "c": 6.328}, "sites": [["Y", "4b", 0.25, 0.1698, 0], ["Ga", "4b", 0.25, 0.3834, 0.0646], ["S", "4b", 0.25, 0.0713, 0.7063], ["S", "4b", 0.25, 0.2822, 0.2301], ["S", "4b", 0.25, 0.39, 0.7133]], "relaxed_in": "r²SCAN+rVV10", "starting_structure": "a calculated one from the Alexandria database"}, "ground_state": {"method": "r²SCAN+rVV10", "program": "our DFT code", "energy_above_hull_meV_per_atom": 63, "magnetic_order": "none"}, "notes_on_the_results": {"notes": ["VASP then ran HSE06 on seven of the defect's structures and on the perfect cell, with the atoms held. Those are the states that were stable in r²SCAN or might become so, and the hybrid hasn't tested any other charge. The valence-band top is the perfect cell's highest level, moved by r²SCAN's step from its k-point to the true top, and the gap of 2.8 eV is HSE06's by our DFT code.", "As the Fermi level rises through the gap, the defect's charge goes from +3 to +1, then 0, then −1, then −2, then −3. (+3/+1) lies 0.76 eV above the valence-band top and 2.09 eV below the conduction-band bottom. It takes more than one electron at once, but there the charge +2 lies 0.08 eV higher, so near that a negative U isn't shown. (+1/0) lies 0.94 eV above the valence-band top and 1.91 eV below the conduction-band bottom. (0/−1) lies 1.03 eV above the valence-band top and 1.82 eV below the conduction-band bottom. (−1/−2) lies 2.53 eV above the valence-band top and 0.32 eV below the conduction-band bottom. (−2/−3) lies 2.81 eV above the valence-band top and 0.03 eV below the conduction-band bottom.", "Counting from the valence-band top, the study from r²SCAN+rVV10's energies, in the same gap, has (+3/+1) at 0.63 eV; (+1/0) at 0.74 eV; (0/−1) at 1.08 eV; (−1/−2) at 2.30 eV.", "At a charge of +3, it has 3 S at 2.04 to 2.13 Å, where Ga had 4 S at 2.23 to 2.34 Å (of which 1 S is now 3.84 Å away), and lies 0.4 Å off the site, and 2 S atoms have moved 1.4 Å off their sites, and two S have formed a bond of 2.07 Å. At a charge of +1, it has 3 S at 2.05 to 2.17 Å, where Ga had 4 S at 2.23 to 2.34 Å (of which 1 S is now 3.02 Å away), and lies 0.5 Å off the site. At a charge of 0, with one unpaired electron and 58% of the atoms' spin on one S, it has 2 S at 2.07 to 2.10 Å, where Ga had 4 S at 2.23 to 2.34 Å (of which 2 S are now 3.04 to 3.11 Å away), and lies 0.9 Å off the site. At a charge of −1, it has 2 S at 2.09 Å, where Ga had 4 S at 2.23 to 2.34 Å (of which 2 S are now 3.15 to 3.48 Å away), and lies 1.2 Å off the site. At a charge of −2, with one unpaired electron and 76% of the atoms' spin on two S, it has 1 S at 2.05 Å, where Ga had 4 S at 2.23 to 2.34 Å (of which 3 S are now 2.93 to 3.51 Å away), and lies 1.4 Å off the site, and one S atom has moved 0.9 Å away from the defect's site.", "That near the conduction-band bottom, and at so high a charge, (−2/−3) may not lie in the gap at all, given the error of the correction for the cell's size.", "The charge 0 is stable by only 0.05 eV, which is within this method's error, so it may not be stable at all. HSE06 often makes so wide a gap too narrow, by a few tenths of an eV or, in the widest, by over 2 eV, so levels may lie further from one edge or both than is given, and one just inside the true gap may be missed."], "on_the_method": {"known_error": "This sort of defect wasn't checked systematically, but donors' levels deeper than 0.1 eV were 0.3 eV from measured ones on average, and anion vacancies' 0.5 eV."}}, "run_times": {"this_property": ["Our DFT code, r²SCAN single point, 2 runs (10 atoms): 8 s (36 k-points) and 15 s (144 k-points) on 4 vCPUs (AMD EPYC).", "Our DFT code, r²SCAN single point with band energies, 2 runs (10 atoms, 36 k-points): 12 s (bands at 9 k-points) and 25 s (bands at 61 k-points) on 4 vCPUs (AMD EPYC).", "Our DFT code, HSE06 single point with band energies (10 atoms, 36 k-points, bands at 1 k-point): 29 s on 16 vCPUs (AMD EPYC).", "Our DFT code, r²SCAN single point with band energies (10 atoms, 72 k-points, bands at 4 k-points): 17 s on 4 vCPUs (Intel Xeon).", "Our DFT code, r²SCAN DFPT Γ-point phonons, permittivity and Born charges with their ground state (10 atoms, 60 k-points, further k-points of its own for the field's response): 22 s on 16 vCPUs (AMD EPYC).", "pydefect, finite-size charge corrections, 37 runs: 1 to 3 s each on 4 vCPUs (AMD EPYC), summing to 80 s.", "Its runs, timed or not, include those on the perfect crystal, and the semilocal search for the defect's structures."]}}